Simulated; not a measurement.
{"formula": "CrPSe", "space_group": "P2_13", "property": "magnetic ordering temperature, exchange couplings and magnons", "method": {"name": "r²SCAN linear response, with a classical Monte Carlo", "program": "The DFT code and UppASD 6.0.2"}, "notes": ["The spins are turned slightly, with all the electrons free to relax, and the energy is mapped on E = −Σ J e·e over pairs of unit vectors, so a positive J favours parallel spins.", "The magnons are from linear spin-wave theory without anisotropy.", "The Curie–Weiss temperature is much rougher than an ordering temperature, and can have the wrong sign where couplings compete.", "A coupling's neighbours are the number of such pairs that an atom of its first site has, on average.", "With the same couplings, quantum spins S would have mean-field and Curie–Weiss temperatures (S + 1)/S times as large as these classical ones.", "The remaining notes are on the crystal's structure and ground state.", "r²SCAN can choose the wrong magnetic order, or give one to a crystal that really has none."], "caution": "The crystal's structure or ground state is in some doubt; see the notes after the results.", "values": {"curie_temperature_K": 531, "mean_field_temperature_K": 681, "curie_weiss_temperature_K": 681, "model_keeps_the_order": true, "magnon_bandwidth_meV": 166, "spin_wave_stiffness_meV_Å2": 353, "exchange_stiffness_pJ_per_m": 7.9, "mean_spins_with_what_they_induce_μB": {"Cr": 3.0}, "chief_couplings": [{"pair": "Cr–Cr", "distance_Å": 4.14, "neighbours": 6, "J_meV": 21.2}, {"pair": "Cr–Cr", "distance_Å": 4.33, "neighbours": 6, "J_meV": 8.2}, {"pair": "Cr–Cr", "distance_Å": 5.99, "neighbours": 6, "J_meV": -0.34}]}, "structure": {"cell": {"a": 5.988}, "sites": [["Cr", "4a", 0.0115, 0.0115, 0.0115], ["P", "4a", 0.6106, 0.6106, 0.6106], ["Se", "4a", 0.3888, 0.3888, 0.3888]], "relaxed_in": "r²SCAN", "starting_structure": "a calculated one from the Alexandria database"}, "ground_state": {"method": "r²SCAN", "program": "dft", "energy_above_hull_meV_per_atom": 73, "magnetic_order": "ferromagnetic"}, "notes_on_the_results": {"notes": ["In this calculation it is an insulator.", "All of one atom's couplings add up to: Cr +176 meV. The model fades them out between 7 and 14 Å, and each sum is of the faded ones, though the chief couplings are given whole.", "In the model this order is stable against every small turn, so no spiral, canting or other order lies lower.", "The response is on a k-mesh of 125 points, with a smearing of 0.05 eV.", "For Cr, Mn, Fe and Ni, r²SCAN's couplings are usually too strong (judging by Alaei et al., arXiv:2504.15764). Classical spins order too low, which partly hides that in the temperature.", "The remaining notes are on the crystal's structure and ground state.", "Without a U, the gap in r²SCAN of a compound with moments on an open d shell can be several times too narrow."]}, "run_times": {"this_property": ["r²SCAN single point (12 atoms, 5×5×5 k-mesh, spin-polarised, light settings): 12 s on 4 vCPUs (Intel Xeon).", "r²SCAN single point with exchange couplings (12 atoms, 5×5×5 k-mesh, spin-polarised): 90 s on 16 vCPUs (Intel Xeon).", "UppASD, classical Heisenberg Monte Carlo temperature scan with the model's ground state and spin waves (4 spins and 412 couplings per cell, supercells of some thousands of spins): 2.5 min on 2 vCPUs (AMD EPYC).", "Together these used 30 vCPU-minutes."]}}